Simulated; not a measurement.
{"material": "amorphous Al₀.₈Ta₀.₂O₁.₂₄N₀.₃₁ on 4H-SiC", "family": "amorphous insulators on GaN and silicon carbide", "design": {"channel": "4H-SiC", "host": "Al", "guest": "Ta", "share": 0.2, "nitrogen": 0.2}, "what": "one periodic stack of amorphous Al₀.₈Ta₀.₂O₁.₂₄N₀.₃₁ and 4H-SiC(0001), with two interfaces", "formula": "Al35Ta9C120H24N16O63Si120", "method": "Quenched from the melt with the learned potential PET-MAD, and partly relaxed in r²SCAN with the channel's inner planes held. The barriers use this stack's line-up, HSE06 edges for the channel, and dielectric-dependent PBE0 edges for the vibrating glass. The channel is two mirrored halves, whose backs are capped with hydrogen and face each other across a gap.", "check_against_measurements": {"summary": "Barriers for holes were compared with 18 photoemission values from three groups, mostly of simple oxides on GaN. A change of insulator within one group's values was 0.63 eV off, against 1.03 eV for predicting no change, but among the metal oxides alone it was hardly better than predicting no change. Barriers for electrons failed the same check (1.6 eV off, no better than no change), and oxynitrides, the interface's own dipole and the other properties are unchecked.", "properties": {"barrier for holes": {"bar": "missed, with an error in a change of 0.63 eV, where 0.5 was allowed and predicting no change gives 1.03", "least_change_taken_as_resolved": "0.65 eV"}}, "failed": {"barrier for electrons": "an error in a change of 1.63 eV, against a bar of 0.50 and 1.60 for predicting no change"}}, "known_limit": "Against 12 measured cases on GaN and SiC, ten of this method's conduction edges were within about 0.8 eV, as often high as low. MgO's was about 3 eV too low, and that of an oxide of Al and Ti 1.5 eV too high. So a change in the barrier for electrons between insulators was no better than predicting none.", "caveats": ["By our own rule, a cell is partly crystallised if its cations' strongest Bragg peak is over half a perfect crystal's. Glassy ones have 0.15 to 0.4 of it, and some lie between.", "The hybrid's gaps of these glasses can miss those of real films by about 2 eV either way. Silica's is 9.9 eV against a measured 8.9 (Afanas'ev and Stesmans, 2000), and MgO's barriers on GaN are 2.3 eV for holes and 0.1 for electrons, against a measured 1.2 and 2.8 (Supardan and colleagues, 2019)."], "against_photoemission": "This very pair wasn't compared. In the check's Al₂O₃ on 4H-SiC, the insulator's conduction edge over the channel's valence edge is 0.82 eV below one group's measured value, and the barrier for holes is 0.71 eV above one group's measured value. Nitrogen moves the valence edge, and this design may miss by another amount.", "quench_ps": 13.8, "partly_crystallised": false, "strongest_bragg_peak_of_the_cations": 0.215, "barriers_ev": {"electrons": 0.66, "holes": 2.009}, "r2scan_gap_at_one_k_point_ev": 2.734, "largest_force_left_ev_angstrom": 0.119, "structure_from_learned_potential": {"lattice_angstrom": [[9.228, 5.328, 0.0], [-9.228, 5.328, 0.0], [0.0, 0.0, 45.24]], "sites_fractional": [["Si", 0.0075, 0.5085, 0.6062], ["Si", 0.1724, 0.8413, 0.6048], ["Si", 0.0027, 0.0067, 0.6084], ["Si", 0.1668, 0.3381, 0.6053], ["Si", 0.3365, 0.6771, 0.607], ["Si", 0.3349, 0.1674, 0.6071], ["Si", 0.5008, 0.5043, 0.6042], ["Si", 0.6671, 0.8365, 0.6059], ["Si", 0.5071, 0.008, 0.6055], ["Si", 0.6697, 0.3409, 0.6052], ["Si", 0.8376, 0.6745, 0.6045], ["Si", 0.8361, 0.1757, 0.6058], ["C", 0.1703, 0.6727, 0.5917], ["C", 0.3384, 0.0053, 0.5913], ["C", 0.1693, 0.1712, 0.593], ["C", 0.3345, 0.5072, 0.593], ["C", 0.5021, 0.8384, 0.5915], ["C", 0.5003, 0.3364, 0.5919], ["C", 0.6689, 0.671, 0.5912], ["C", 0.8355, 0.0059, 0.5933], ["C", 0.6705, 0.1743, 0.5915], ["C", 0.8388, 0.5066, 0.5921], ["C", 0.0039, 0.8409, 0.5925], ["C", 0.0019, 0.3396, 0.5915], ["Si", 0.1675, 0.6676, 0.5501], ["Si", 0.3343, 0.0009, 0.55], ["Si", 0.1669, 0.167, 0.5508], ["Si", 0.3334, 0.5015, 0.5504], ["Si", 0.4999, 0.834, 0.5502], ["Si", 0.4996, 0.3331, 0.5502], ["Si", 0.667, 0.6674, 0.5498], ["Si", 0.8339, 0.0012, 0.5509], ["Si", 0.6671, 0.1677, 0.55], ["Si", 0.8345, 0.5009, 0.5501], ["Si", 0.0007, 0.8351, 0.5504], ["Si", 0.9999, 0.3342, 0.55], ["C", 0.1667, 0.5, 0.5363], ["C", 0.3333, 0.8333, 0.5363], ["C", 0.1667, 1.0, 0.5363], ["C", 0.3333, 0.3333, 0.5363], ["C", 0.5, 0.6667, 0.5363], ["C", 0.5, 0.1667, 0.5363], ["C", 0.6667, 0.5, 0.5363], ["C", 0.8333, 0.8333, 0.5363], ["C", 0.6667, 1.0, 0.5363], ["C", 0.8333, 0.3333, 0.5363], ["C", 0.0, 0.6667, 0.5363], ["C", 0.0, 0.1667, 0.5363], ["Si", 0.1667, 0.5, 0.4944], ["Si", 0.3333, 0.8333, 0.4944], ["Si", 0.1667, 1.0, 0.4944], ["Si", 0.3333, 0.3333, 0.4944], ["Si", 0.5, 0.6667, 0.4944], ["Si", 0.5, 0.1667, 0.4944], ["Si", 0.6667, 0.5, 0.4944], ["Si", 0.8333, 0.8333, 0.4944], ["Si", 0.6667, 1.0, 0.4944], ["Si", 0.8333, 0.3333, 0.4944], ["Si", 0.0, 0.6667, 0.4944], ["Si", 0.0, 0.1667, 0.4944], ["C", 0.1667, 0.6667, 0.4805], ["C", 0.3333, 0.0, 0.4805], ["C", 0.1667, 0.1667, 0.4805], ["C", 0.3333, 0.5, 0.4805], ["C", 0.5, 0.8333, 0.4805], ["C", 0.5, 0.3333, 0.4805], ["C", 0.6667, 0.6667, 0.4805], ["C", 0.8333, 0.0, 0.4805], ["C", 0.6667, 0.1667, 0.4805], ["C", 0.8333, 0.5, 0.4805], ["C", 0.0, 0.8333, 0.4805], ["C", 0.0, 0.3333, 0.4805], ["Si", 0.1667, 0.6667, 0.4388], ["Si", 0.3333, 0.0, 0.4388], ["Si", 0.1667, 0.1667, 0.4388], ["Si", 0.3333, 0.5, 0.4388], ["Si", 0.5, 0.8333, 0.4388], ["Si", 0.5, 0.3333, 0.4388], ["Si", 0.6667, 0.6667, 0.4388], ["Si", 0.8333, 0.0, 0.4388], ["Si", 0.6667, 0.1667, 0.4388], ["Si", 0.8333, 0.5, 0.4388], ["Si", 0.0, 0.8333, 0.4388], ["Si", 0.0, 0.3333, 0.4388], ["C", 1.0, 0.5, 0.425], ["C", 0.1667, 0.8333, 0.425], ["C", 0.0, 0.0, 0.425], ["C", 0.1667, 0.3333, 0.425], ["C", 0.3333, 0.6667, 0.425], ["C", 0.3333, 0.1667, 0.425], ["C", 0.5, 0.5, 0.425], ["C", 0.6667, 0.8333, 0.425], ["C", 0.5, 1.0, 0.425], ["C", 0.6667, 0.3333, 0.425], ["C", 0.8333, 0.6667, 0.425], ["C", 0.8333, 0.1667, 0.425], ["Si", 1.0, 0.5, 0.3831], ["Si", 0.1667, 0.8333, 0.3831], ["Si", 0.0, 0.0, 0.3831], ["Si", 0.1667, 0.3333, 0.3831], ["Si", 0.3333, 0.6667, 0.3831], ["Si", 0.3333, 0.1667, 0.3831], ["Si", 0.5, 0.5, 0.3831], ["Si", 0.6667, 0.8333, 0.3831], ["Si", 0.5, 1.0, 0.3831], ["Si", 0.6667, 0.3333, 0.3831], ["Si", 0.8333, 0.6667, 0.3831], ["Si", 0.8333, 0.1667, 0.3831], ["C", 0.1667, 0.6667, 0.3692], ["C", 0.3333, 0.0, 0.3692], ["C", 0.1667, 0.1667, 0.3692], ["C", 0.3333, 0.5, 0.3692], ["C", 0.5, 0.8333, 0.3692], ["C", 0.5, 0.3333, 0.3692], ["C", 0.6667, 0.6667, 0.3692], ["C", 0.8333, 0.0, 0.3692], ["C", 0.6667, 0.1667, 0.3692], ["C", 0.8333, 0.5, 0.3692], ["C", 0.0, 0.8333, 0.3692], ["C", 0.0, 0.3333, 0.3692], ["H", 0.1667, 0.6667, 0.3455], ["H", 0.3333, 0.0, 0.3455], ["H", 0.1667, 0.1667, 0.3455], ["H", 0.3333, 0.5, 0.3455], ["H", 0.5, 0.8333, 0.3455], ["H", 0.5, 0.3333, 0.3455], ["H", 0.6667, 0.6667, 0.3455], ["H", 0.8333, 0.0, 0.3455], ["H", 0.6667, 0.1667, 0.3455], ["H", 0.8333, 0.5, 0.3455], ["H", 0.0, 0.8333, 0.3455], ["H", 0.0, 0.3333, 0.3455], ["Si", 0.0017, 0.5011, 0.9991], ["Si", 0.1637, 0.834, 0.0007], ["Si", 0.9981, 0.0008, 0.0006], ["Si", 0.1679, 0.3405, 0.9965], ["Si", 0.3378, 0.6715, 0.9986], ["Si", 0.3292, 0.1621, 0.9991], ["Si", 0.4998, 0.5008, 0.0001], ["Si", 0.6673, 0.8341, 0.0012], ["Si", 0.4975, 0.9999, 0.9993], ["Si", 0.6679, 0.3341, 0.0002], ["Si", 0.8311, 0.6613, 0.9991], ["Si", 0.8343, 0.1686, 0.9997], ["C", 0.1687, 0.6689, 0.0131], ["C", 0.3308, 0.9994, 0.0142], ["C", 0.1658, 0.1698, 0.0121], ["C", 0.334, 0.5024, 0.0131], ["C", 0.5017, 0.8353, 0.0139], ["C", 0.4977, 0.3312, 0.0125], ["C", 0.6679, 0.6666, 0.0138], ["C", 0.8332, 0.0006, 0.014], ["C", 0.6652, 0.1668, 0.0135], ["C", 0.8341, 0.4996, 0.0143], ["C", 0.9959, 0.8321, 0.0135], ["C", 0.0021, 0.3355, 0.0135], ["Si", 0.1673, 0.6668, 0.0552], ["Si", 0.333, 0.9999, 0.0557], ["Si", 0.1665, 0.1679, 0.0549], ["Si", 0.3329, 0.5003, 0.055], ["Si", 0.5, 0.8335, 0.0556], ["Si", 0.4993, 0.3326, 0.0552], ["Si", 0.6671, 0.6666, 0.0557], ["Si", 0.8334, 0.0003, 0.0558], ["Si", 0.6665, 0.1669, 0.0553], ["Si", 0.8338, 0.4999, 0.0556], ["Si", 0.9989, 0.8328, 0.0556], ["Si", 0.0009, 0.3341, 0.0551], ["C", 0.1667, 0.5, 0.0695], ["C", 0.3333, 0.8333, 0.0695], ["C", 0.1667, 1.0, 0.0695], ["C", 0.3333, 0.3333, 0.0695], ["C", 0.5, 0.6667, 0.0695], ["C", 0.5, 0.1667, 0.0695], ["C", 0.6667, 0.5, 0.0695], ["C", 0.8333, 0.8333, 0.0695], ["C", 0.6667, 1.0, 0.0695], ["C", 0.8333, 0.3333, 0.0695], ["C", 0.0, 0.6667, 0.0695], ["C", 0.0, 0.1667, 0.0695], ["Si", 0.1667, 0.5, 0.1113], ["Si", 0.3333, 0.8333, 0.1113], ["Si", 0.1667, 1.0, 0.1113], ["Si", 0.3333, 0.3333, 0.1113], ["Si", 0.5, 0.6667, 0.1113], ["Si", 0.5, 0.1667, 0.1113], ["Si", 0.6667, 0.5, 0.1113], ["Si", 0.8333, 0.8333, 0.1113], ["Si", 0.6667, 1.0, 0.1113], ["Si", 0.8333, 0.3333, 0.1113], ["Si", 0.0, 0.6667, 0.1113], ["Si", 0.0, 0.1667, 0.1113], ["C", 0.1667, 0.6667, 0.1253], ["C", 0.3333, 0.0, 0.1253], ["C", 0.1667, 0.1667, 0.1253], ["C", 0.3333, 0.5, 0.1253], ["C", 0.5, 0.8333, 0.1253], ["C", 0.5, 0.3333, 0.1253], ["C", 0.6667, 0.6667, 0.1253], ["C", 0.8333, 0.0, 0.1253], ["C", 0.6667, 0.1667, 0.1253], ["C", 0.8333, 0.5, 0.1253], ["C", 0.0, 0.8333, 0.1253], ["C", 0.0, 0.3333, 0.1253], ["Si", 0.1667, 0.6667, 0.167], ["Si", 0.3333, 0.0, 0.167], ["Si", 0.1667, 0.1667, 0.167], ["Si", 0.3333, 0.5, 0.167], ["Si", 0.5, 0.8333, 0.167], ["Si", 0.5, 0.3333, 0.167], ["Si", 0.6667, 0.6667, 0.167], ["Si", 0.8333, 0.0, 0.167], ["Si", 0.6667, 0.1667, 0.167], ["Si", 0.8333, 0.5, 0.167], ["Si", 0.0, 0.8333, 0.167], ["Si", 0.0, 0.3333, 0.167], ["C", 1.0, 0.5, 0.1808], ["C", 0.1667, 0.8333, 0.1808], ["C", 0.0, 0.0, 0.1808], ["C", 0.1667, 0.3333, 0.1808], ["C", 0.3333, 0.6667, 0.1808], ["C", 0.3333, 0.1667, 0.1808], ["C", 0.5, 0.5, 0.1808], ["C", 0.6667, 0.8333, 0.1808], ["C", 0.5, 1.0, 0.1808], ["C", 0.6667, 0.3333, 0.1808], ["C", 0.8333, 0.6667, 0.1808], ["C", 0.8333, 0.1667, 0.1808], ["Si", 1.0, 0.5, 0.2226], ["Si", 0.1667, 0.8333, 0.2226], ["Si", 0.0, 0.0, 0.2226], ["Si", 0.1667, 0.3333, 0.2226], ["Si", 0.3333, 0.6667, 0.2226], ["Si", 0.3333, 0.1667, 0.2226], ["Si", 0.5, 0.5, 0.2226], ["Si", 0.6667, 0.8333, 0.2226], ["Si", 0.5, 1.0, 0.2226], ["Si", 0.6667, 0.3333, 0.2226], ["Si", 0.8333, 0.6667, 0.2226], ["Si", 0.8333, 0.1667, 0.2226], ["C", 0.1667, 0.6667, 0.2366], ["C", 0.3333, 0.0, 0.2366], ["C", 0.1667, 0.1667, 0.2366], ["C", 0.3333, 0.5, 0.2366], ["C", 0.5, 0.8333, 0.2366], ["C", 0.5, 0.3333, 0.2366], ["C", 0.6667, 0.6667, 0.2366], ["C", 0.8333, 0.0, 0.2366], ["C", 0.6667, 0.1667, 0.2366], ["C", 0.8333, 0.5, 0.2366], ["C", 0.0, 0.8333, 0.2366], ["C", 0.0, 0.3333, 0.2366], ["H", 0.1667, 0.6667, 0.2602], ["H", 0.3333, 0.0, 0.2602], ["H", 0.1667, 0.1667, 0.2602], ["H", 0.3333, 0.5, 0.2602], ["H", 0.5, 0.8333, 0.2602], ["H", 0.5, 0.3333, 0.2602], ["H", 0.6667, 0.6667, 0.2602], ["H", 0.8333, 0.0, 0.2602], ["H", 0.6667, 0.1667, 0.2602], ["H", 0.8333, 0.5, 0.2602], ["H", 0.0, 0.8333, 0.2602], ["H", 0.0, 0.3333, 0.2602], ["O", 0.8453, 0.483, 0.9169], ["Al", 0.1677, 0.8346, 0.8966], ["N", 0.8096, 0.9653, 0.9066], ["Al", 0.6946, 0.4396, 0.7912], ["N", 0.5223, 0.5215, 0.9623], ["O", 0.5091, 0.1543, 0.6892], ["N", 0.3507, 0.2131, 0.7431], ["O", 0.5446, 0.8776, 0.6979], ["O", 0.8253, 0.2936, 0.6906], ["O", 0.8216, 0.9204, 0.6972], ["Al", 0.9723, 0.4805, 0.787], ["O", 0.3077, 0.1378, 0.9629], ["N", 0.0662, 0.3848, 0.9064], ["N", 0.6883, 0.3478, 0.7424], ["O", 0.9882, 0.9971, 0.9628], ["O", 0.3336, 0.1454, 0.6426], ["Ta", 0.6752, 0.0132, 0.8908], ["O", 0.8257, 0.6701, 0.6411], ["O", 0.3336, 0.9626, 0.8014], ["O", 0.0368, 0.2049, 0.6915], ["Ta", 0.5101, 0.649, 0.7722], ["Al", 0.285, 0.3104, 0.7669], ["Al", 0.2012, 0.318, 0.9069], ["O", 0.6769, 0.8394, 0.9635], ["Al", 0.1689, 0.5207, 0.9413], ["O", 0.4028, 0.7409, 0.7952], ["Ta", 0.5201, 0.6633, 0.9392], ["Al", 0.9514, 0.7567, 0.7713], ["Al", 0.3455, 0.5535, 0.8745], ["Al", 0.3646, 0.8543, 0.9384], ["Ta", 0.4437, 0.3935, 0.8398], ["N", 0.1323, 0.8616, 0.7545], ["Al", 0.3813, 0.1805, 0.9256], ["O", 0.35, 0.5313, 0.913], ["Al", 0.1672, 0.0465, 0.7424], ["O", 0.8314, 0.7811, 0.8593], ["Al", 0.9503, 0.1947, 0.7625], ["O", 0.8888, 0.1245, 0.8004], ["O", 0.8294, 0.6408, 0.9624], ["O", 0.8616, 0.71, 0.7357], ["O", 0.6765, 0.6572, 0.9158], ["O", 0.1508, 0.5049, 0.6954], ["Ta", 0.6687, 0.5138, 0.6603], ["Al", 0.7074, 0.9361, 0.7202], ["O", 0.825, 0.2182, 0.8595], ["O", 0.2031, 0.1585, 0.9158], ["O", 0.0391, 0.4099, 0.8169], ["O", 0.4775, 0.9898, 0.964], ["Al", 0.8645, 0.2515, 0.822], ["N", 0.6731, 0.3514, 0.6437], ["O", 0.0142, 0.6674, 0.6908], ["O", 0.3406, 0.7017, 0.644], ["N", 0.3508, 0.681, 0.9601], ["O", 0.5031, 0.6041, 0.8544], ["Al", 0.6647, 0.4866, 0.937], ["Al", 0.9967, 0.0345, 0.8004], ["O", 0.1786, 0.3678, 0.9605], ["Al", 0.8267, 0.301, 0.7299], ["O", 0.1885, 0.8463, 0.6409], ["O", 0.6472, 0.8241, 0.6415], ["O", 0.278, 0.7095, 0.7421], ["Al", 0.1263, 0.9821, 0.9405], ["Al", 0.1514, 0.6944, 0.6663], ["Ta", 0.9096, 0.3853, 0.8875], ["O", 0.5123, 0.8716, 0.9134], ["O", 0.5256, 0.3423, 0.9166], ["Al", 0.8326, 0.008, 0.9471], ["O", 0.2159, 0.8787, 0.86], ["Al", 0.4882, 0.759, 0.832], ["N", 0.9984, 0.3913, 0.7526], ["Al", 0.0328, 0.7925, 0.7164], ["Al", 0.7043, 0.5372, 0.7357], ["O", 0.0341, 0.523, 0.6429], ["Al", 0.7531, 0.7127, 0.8266], ["Al", 0.3916, 0.8541, 0.7185], ["O", 0.6122, 0.7958, 0.7463], ["O", 0.6532, 0.5065, 0.8251], ["Ta", 0.285, 0.034, 0.8337], ["O", 0.7376, 0.2073, 0.9101], ["N", 0.0894, 0.1411, 0.7651], ["O", 0.1487, 0.3432, 0.6411], ["O", 0.0033, 0.0084, 0.6439], ["N", 0.4405, 0.2177, 0.8463], ["O", 0.3538, 0.3734, 0.8037], ["N", 0.0018, 0.503, 0.961], ["Al", 0.1809, 0.5184, 0.735], ["O", 0.9964, 0.5441, 0.8614], ["O", 0.6808, 0.3446, 0.9634], ["Al", 0.2697, 0.8037, 0.778], ["O", 0.3126, 0.9865, 0.9179], ["O", 0.5095, 0.5043, 0.6409], ["O", 0.6202, 0.7404, 0.8088], ["O", 0.1347, 0.0696, 0.8251], ["O", 0.1886, 0.7045, 0.9187], ["O", 0.8373, 0.2026, 0.6423], ["Al", 0.1306, 0.5866, 0.8343], ["Al", 0.6733, 0.1969, 0.6631], ["N", 0.5976, 0.529, 0.7683], ["O", 0.2954, 0.8595, 0.6878], ["O", 0.4603, 1.0, 0.7434], ["O", 0.8737, 0.5764, 0.7825], ["O", 0.8978, 0.8387, 0.7986], ["N", 0.0074, 0.8209, 0.9148], ["O", 0.7792, 0.3296, 0.801], ["O", 0.6345, 0.5108, 0.7], ["O", 0.3, 0.6568, 0.8515], ["O", 0.1438, 0.8345, 0.9641], ["Al", 0.8193, 0.3158, 0.946], ["O", 0.5945, 0.9187, 0.8542], ["Al", 0.5149, 0.8472, 0.6589], ["Al", 0.8395, 0.8034, 0.8969], ["Al", 0.3554, 0.0115, 0.6616], ["O", 0.3121, 0.4821, 0.753], ["O", 0.2797, 0.364, 0.8687], ["Ta", 0.5026, 0.1856, 0.7306], ["Ta", 0.0231, 0.3443, 0.6709], ["Al", 0.9881, 0.022, 0.682], ["N", 0.5221, 0.0162, 0.6441], ["Al", 0.9916, 0.663, 0.941], ["N", 0.8341, 0.1648, 0.9625], ["O", 0.7938, 0.1163, 0.7384], ["O", 0.0997, 0.98, 0.7052], ["O", 0.1255, 0.66, 0.7993]]}, "structure_after_r2scan": {"lattice_angstrom": [[9.228, 5.328, 0.0], [-9.228, 5.328, 0.0], [0.0, 0.0, 45.24]], "sites_fractional": [["Si", 0.0058, 0.5033, 0.6063], ["Si", 0.1699, 0.8369, 0.6046], ["Si", 0.0003, 0.0007, 0.6085], ["Si", 0.1649, 0.3327, 0.6056], ["Si", 0.3338, 0.6716, 0.6067], ["Si", 0.333, 0.1627, 0.6075], ["Si", 0.5, 0.5003, 0.6046], ["Si", 0.6653, 0.8323, 0.606], ["Si", 0.505, 0.0028, 0.6056], ["Si", 0.6681, 0.3363, 0.6053], ["Si", 0.8354, 0.6695, 0.6048], ["Si", 0.8346, 0.171, 0.6056], ["C", 0.1682, 0.6688, 0.5917], ["C", 0.3367, 0.0012, 0.5914], ["C", 0.1676, 0.1667, 0.5933], ["C", 0.333, 0.5024, 0.5933], ["C", 0.5003, 0.8341, 0.5916], ["C", 0.4987, 0.3325, 0.5922], ["C", 0.6676, 0.6675, 0.5915], ["C", 0.834, 0.0017, 0.5934], ["C", 0.6687, 0.1699, 0.5916], ["C", 0.8373, 0.5024, 0.5923], ["C", 0.0017, 0.8362, 0.5925], ["C", 0.0009, 0.3354, 0.5916], ["Si", 0.1671, 0.6669, 0.5501], ["Si", 0.3342, 0.0003, 0.5501], ["Si", 0.1667, 0.1662, 0.5509], ["Si", 0.3332, 0.5007, 0.5505], ["Si", 0.4995, 0.8333, 0.5502], ["Si", 0.4992, 0.3325, 0.5503], ["Si", 0.6668, 0.6669, 0.55], ["Si", 0.8337, 0.0004, 0.5509], ["Si", 0.6668, 0.1671, 0.55], ["Si", 0.8343, 0.5003, 0.5503], ["Si", 0.0002, 0.8341, 0.5504], ["Si", 0.9998, 0.3336, 0.5501], ["C", 0.1667, 0.5, 0.5363], ["C", 0.3333, 0.8333, 0.5363], ["C", 0.1667, 1.0, 0.5363], ["C", 0.3333, 0.3333, 0.5363], ["C", 0.5, 0.6667, 0.5363], ["C", 0.5, 0.1667, 0.5363], ["C", 0.6667, 0.5, 0.5363], ["C", 0.8333, 0.8333, 0.5363], ["C", 0.6667, 1.0, 0.5363], ["C", 0.8333, 0.3333, 0.5363], ["C", 0.0, 0.6667, 0.5363], ["C", 0.0, 0.1667, 0.5363], ["Si", 0.1667, 0.5, 0.4944], ["Si", 0.3333, 0.8333, 0.4944], ["Si", 0.1667, 1.0, 0.4944], ["Si", 0.3333, 0.3333, 0.4944], ["Si", 0.5, 0.6667, 0.4944], ["Si", 0.5, 0.1667, 0.4944], ["Si", 0.6667, 0.5, 0.4944], ["Si", 0.8333, 0.8333, 0.4944], ["Si", 0.6667, 1.0, 0.4944], ["Si", 0.8333, 0.3333, 0.4944], ["Si", 0.0, 0.6667, 0.4944], ["Si", 0.0, 0.1667, 0.4944], ["C", 0.1667, 0.6667, 0.4805], ["C", 0.3333, 0.0, 0.4805], ["C", 0.1667, 0.1667, 0.4805], ["C", 0.3333, 0.5, 0.4805], ["C", 0.5, 0.8333, 0.4805], ["C", 0.5, 0.3333, 0.4805], ["C", 0.6667, 0.6667, 0.4805], ["C", 0.8333, 0.0, 0.4805], ["C", 0.6667, 0.1667, 0.4805], ["C", 0.8333, 0.5, 0.4805], ["C", 0.0, 0.8333, 0.4805], ["C", 0.0, 0.3333, 0.4805], ["Si", 0.1667, 0.6667, 0.4388], ["Si", 0.3333, 0.0, 0.4388], ["Si", 0.1667, 0.1667, 0.4388], ["Si", 0.3333, 0.5, 0.4388], ["Si", 0.5, 0.8333, 0.4388], ["Si", 0.5, 0.3333, 0.4388], ["Si", 0.6667, 0.6667, 0.4388], ["Si", 0.8333, 0.0, 0.4388], ["Si", 0.6667, 0.1667, 0.4388], ["Si", 0.8333, 0.5, 0.4388], ["Si", 0.0, 0.8333, 0.4388], ["Si", 0.0, 0.3333, 0.4388], ["C", 1.0, 0.5, 0.425], ["C", 0.1667, 0.8333, 0.425], ["C", 0.0, 0.0, 0.425], ["C", 0.1667, 0.3333, 0.425], ["C", 0.3333, 0.6667, 0.425], ["C", 0.3333, 0.1667, 0.425], ["C", 0.5, 0.5, 0.425], ["C", 0.6667, 0.8333, 0.425], ["C", 0.5, 1.0, 0.425], ["C", 0.6667, 0.3333, 0.425], ["C", 0.8333, 0.6667, 0.425], ["C", 0.8333, 0.1667, 0.425], ["Si", 1.0, 0.5, 0.3831], ["Si", 0.1667, 0.8333, 0.3831], ["Si", 0.0, 0.0, 0.3831], ["Si", 0.1667, 0.3333, 0.3831], ["Si", 0.3333, 0.6667, 0.3831], ["Si", 0.3333, 0.1667, 0.3831], ["Si", 0.5, 0.5, 0.3831], ["Si", 0.6667, 0.8333, 0.3831], ["Si", 0.5, 1.0, 0.3831], ["Si", 0.6667, 0.3333, 0.3831], ["Si", 0.8333, 0.6667, 0.3831], ["Si", 0.8333, 0.1667, 0.3831], ["C", 0.1667, 0.6667, 0.3692], ["C", 0.3333, 0.0, 0.3692], ["C", 0.1667, 0.1667, 0.3692], ["C", 0.3333, 0.5, 0.3692], ["C", 0.5, 0.8333, 0.3692], ["C", 0.5, 0.3333, 0.3692], ["C", 0.6667, 0.6667, 0.3692], ["C", 0.8333, 0.0, 0.3692], ["C", 0.6667, 0.1667, 0.3692], ["C", 0.8333, 0.5, 0.3692], ["C", 0.0, 0.8333, 0.3692], ["C", 0.0, 0.3333, 0.3692], ["H", 0.1667, 0.6667, 0.3455], ["H", 0.3333, 0.0, 0.3455], ["H", 0.1667, 0.1667, 0.3455], ["H", 0.3333, 0.5, 0.3455], ["H", 0.5, 0.8333, 0.3455], ["H", 0.5, 0.3333, 0.3455], ["H", 0.6667, 0.6667, 0.3455], ["H", 0.8333, 0.0, 0.3455], ["H", 0.6667, 0.1667, 0.3455], ["H", 0.8333, 0.5, 0.3455], ["H", 0.0, 0.8333, 0.3455], ["H", 0.0, 0.3333, 0.3455], ["Si", 0.0009, 0.4986, 0.9993], ["Si", 0.1621, 0.8314, 0.0011], ["Si", 0.9962, 0.9971, 0.0008], ["Si", 0.1667, 0.3354, 0.9962], ["Si", 0.3366, 0.6691, 0.9991], ["Si", 0.3288, 0.1592, 0.9995], ["Si", 0.4986, 0.4983, 0.0004], ["Si", 0.6656, 0.8315, 0.0016], ["Si", 0.4959, 0.9971, 0.9998], ["Si", 0.6665, 0.3314, 0.0006], ["Si", 0.8295, 0.6584, 0.9997], ["Si", 0.833, 0.1655, 0.9997], ["C", 0.1675, 0.6668, 0.0133], ["C", 0.3298, 0.9967, 0.0146], ["C", 0.1646, 0.1667, 0.012], ["C", 0.3316, 0.4986, 0.0129], ["C", 0.5008, 0.8331, 0.0142], ["C", 0.4969, 0.3294, 0.0127], ["C", 0.6666, 0.6645, 0.0139], ["C", 0.832, 0.998, 0.0142], ["C", 0.6643, 0.1643, 0.0136], ["C", 0.8332, 0.4971, 0.0145], ["C", 0.9946, 0.8297, 0.0139], ["C", 0.0017, 0.3327, 0.0132], ["Si", 0.1671, 0.6665, 0.0553], ["Si", 0.3327, 0.9993, 0.0558], ["Si", 0.1662, 0.1675, 0.0549], ["Si", 0.3322, 0.4994, 0.055], ["Si", 0.4999, 0.8332, 0.0557], ["Si", 0.4992, 0.3322, 0.0553], ["Si", 0.667, 0.6663, 0.0557], ["Si", 0.8331, 0.9998, 0.0559], ["Si", 0.6662, 0.1664, 0.0554], ["Si", 0.8336, 0.4994, 0.0557], ["Si", 0.9985, 0.8323, 0.0557], ["Si", 0.0009, 0.3336, 0.055], ["C", 0.1667, 0.5, 0.0695], ["C", 0.3333, 0.8333, 0.0695], ["C", 0.1667, 1.0, 0.0695], ["C", 0.3333, 0.3333, 0.0695], ["C", 0.5, 0.6667, 0.0695], ["C", 0.5, 0.1667, 0.0695], ["C", 0.6667, 0.5, 0.0695], ["C", 0.8333, 0.8333, 0.0695], ["C", 0.6667, 1.0, 0.0695], ["C", 0.8333, 0.3333, 0.0695], ["C", 0.0, 0.6667, 0.0695], ["C", 0.0, 0.1667, 0.0695], ["Si", 0.1667, 0.5, 0.1113], ["Si", 0.3333, 0.8333, 0.1113], ["Si", 0.1667, 1.0, 0.1113], ["Si", 0.3333, 0.3333, 0.1113], ["Si", 0.5, 0.6667, 0.1113], ["Si", 0.5, 0.1667, 0.1113], ["Si", 0.6667, 0.5, 0.1113], ["Si", 0.8333, 0.8333, 0.1113], ["Si", 0.6667, 1.0, 0.1113], ["Si", 0.8333, 0.3333, 0.1113], ["Si", 0.0, 0.6667, 0.1113], ["Si", 0.0, 0.1667, 0.1113], ["C", 0.1667, 0.6667, 0.1253], ["C", 0.3333, 0.0, 0.1253], ["C", 0.1667, 0.1667, 0.1253], ["C", 0.3333, 0.5, 0.1253], ["C", 0.5, 0.8333, 0.1253], ["C", 0.5, 0.3333, 0.1253], ["C", 0.6667, 0.6667, 0.1253], ["C", 0.8333, 0.0, 0.1253], ["C", 0.6667, 0.1667, 0.1253], ["C", 0.8333, 0.5, 0.1253], ["C", 0.0, 0.8333, 0.1253], ["C", 0.0, 0.3333, 0.1253], ["Si", 0.1667, 0.6667, 0.167], ["Si", 0.3333, 0.0, 0.167], ["Si", 0.1667, 0.1667, 0.167], ["Si", 0.3333, 0.5, 0.167], ["Si", 0.5, 0.8333, 0.167], ["Si", 0.5, 0.3333, 0.167], ["Si", 0.6667, 0.6667, 0.167], ["Si", 0.8333, 0.0, 0.167], ["Si", 0.6667, 0.1667, 0.167], ["Si", 0.8333, 0.5, 0.167], ["Si", 0.0, 0.8333, 0.167], ["Si", 0.0, 0.3333, 0.167], ["C", 1.0, 0.5, 0.1808], ["C", 0.1667, 0.8333, 0.1808], ["C", 0.0, 0.0, 0.1808], ["C", 0.1667, 0.3333, 0.1808], ["C", 0.3333, 0.6667, 0.1808], ["C", 0.3333, 0.1667, 0.1808], ["C", 0.5, 0.5, 0.1808], ["C", 0.6667, 0.8333, 0.1808], ["C", 0.5, 1.0, 0.1808], ["C", 0.6667, 0.3333, 0.1808], ["C", 0.8333, 0.6667, 0.1808], ["C", 0.8333, 0.1667, 0.1808], ["Si", 1.0, 0.5, 0.2226], ["Si", 0.1667, 0.8333, 0.2226], ["Si", 0.0, 0.0, 0.2226], ["Si", 0.1667, 0.3333, 0.2226], ["Si", 0.3333, 0.6667, 0.2226], ["Si", 0.3333, 0.1667, 0.2226], ["Si", 0.5, 0.5, 0.2226], ["Si", 0.6667, 0.8333, 0.2226], ["Si", 0.5, 1.0, 0.2226], ["Si", 0.6667, 0.3333, 0.2226], ["Si", 0.8333, 0.6667, 0.2226], ["Si", 0.8333, 0.1667, 0.2226], ["C", 0.1667, 0.6667, 0.2366], ["C", 0.3333, 0.0, 0.2366], ["C", 0.1667, 0.1667, 0.2366], ["C", 0.3333, 0.5, 0.2366], ["C", 0.5, 0.8333, 0.2366], ["C", 0.5, 0.3333, 0.2366], ["C", 0.6667, 0.6667, 0.2366], ["C", 0.8333, 0.0, 0.2366], ["C", 0.6667, 0.1667, 0.2366], ["C", 0.8333, 0.5, 0.2366], ["C", 0.0, 0.8333, 0.2366], ["C", 0.0, 0.3333, 0.2366], ["H", 0.1667, 0.6667, 0.2602], ["H", 0.3333, 0.0, 0.2602], ["H", 0.1667, 0.1667, 0.2602], ["H", 0.3333, 0.5, 0.2602], ["H", 0.5, 0.8333, 0.2602], ["H", 0.5, 0.3333, 0.2602], ["H", 0.6667, 0.6667, 0.2602], ["H", 0.8333, 0.0, 0.2602], ["H", 0.6667, 0.1667, 0.2602], ["H", 0.8333, 0.5, 0.2602], ["H", 0.0, 0.8333, 0.2602], ["H", 0.0, 0.3333, 0.2602], ["O", 0.8377, 0.4669, 0.9173], ["Al", 0.1645, 0.8234, 0.8976], ["N", 0.8046, 0.9517, 0.9069], ["Al", 0.6819, 0.4102, 0.7929], ["N", 0.5195, 0.5193, 0.9626], ["O", 0.4987, 0.1383, 0.6898], ["N", 0.3411, 0.1842, 0.7458], ["O", 0.5352, 0.8544, 0.698], ["O", 0.8151, 0.2736, 0.6914], ["O", 0.812, 0.8881, 0.6977], ["Al", 0.9576, 0.4482, 0.788], ["O", 0.3084, 0.1316, 0.9638], ["N", 0.0562, 0.3723, 0.9074], ["N", 0.6768, 0.3186, 0.7439], ["O", 0.9825, 0.989, 0.9632], ["O", 0.3318, 0.1379, 0.6429], ["Ta", 0.6719, 0.9992, 0.89], ["O", 0.8231, 0.6607, 0.6415], ["O", 0.3258, 0.9344, 0.8018], ["O", 0.0198, 0.1781, 0.6909], ["Ta", 0.5003, 0.6219, 0.7726], ["Al", 0.2735, 0.2812, 0.7693], ["Al", 0.1916, 0.3074, 0.9144], ["O", 0.6729, 0.8348, 0.9638], ["Al", 0.1698, 0.5252, 0.9403], ["O", 0.3947, 0.7139, 0.7958], ["Ta", 0.5186, 0.6597, 0.939], ["Al", 0.9415, 0.7257, 0.7723], ["Al", 0.333, 0.5274, 0.8755], ["Al", 0.3667, 0.8501, 0.9388], ["Ta", 0.4308, 0.3652, 0.8425], ["N", 0.1218, 0.8328, 0.755], ["Al", 0.3749, 0.1685, 0.9264], ["O", 0.3391, 0.5245, 0.9144], ["Al", 0.1569, 0.0183, 0.7436], ["O", 0.8201, 0.7597, 0.8597], ["Al", 0.9381, 0.1643, 0.7632], ["O", 0.875, 0.0933, 0.8012], ["O", 0.8256, 0.6343, 0.963], ["O", 0.8516, 0.6755, 0.7368], ["O", 0.672, 0.6451, 0.9161], ["O", 0.1394, 0.4729, 0.6977], ["Ta", 0.6669, 0.5045, 0.6611], ["Al", 0.6965, 0.9066, 0.72], ["O", 0.8149, 0.1899, 0.8606], ["O", 0.1931, 0.1433, 0.9181], ["O", 0.0238, 0.379, 0.8181], ["O", 0.4755, 0.985, 0.9645], ["Al", 0.85, 0.2194, 0.8228], ["N", 0.6695, 0.3433, 0.644], ["O", 0.009, 0.65, 0.6903], ["O", 0.3351, 0.6936, 0.6439], ["N", 0.3496, 0.6769, 0.9607], ["O", 0.4916, 0.5803, 0.8555], ["Al", 0.6575, 0.4773, 0.9377], ["Al", 0.9834, 0.0034, 0.8013], ["O", 0.178, 0.3575, 0.9589], ["Al", 0.8148, 0.272, 0.7305], ["O", 0.1846, 0.8406, 0.6409], ["O", 0.6437, 0.8192, 0.6415], ["O", 0.2705, 0.6826, 0.7424], ["Al", 0.1186, 0.9706, 0.9411], ["Al", 0.1456, 0.6868, 0.6648], ["Ta", 0.898, 0.3656, 0.8877], ["O", 0.5102, 0.8624, 0.9143], ["O", 0.5167, 0.3329, 0.9174], ["Al", 0.828, 0.0016, 0.9471], ["O", 0.2092, 0.8557, 0.8609], ["Al", 0.478, 0.73, 0.8328], ["N", 0.9854, 0.3609, 0.7537], ["Al", 0.0211, 0.7673, 0.717], ["Al", 0.6905, 0.5059, 0.7367], ["O", 0.0327, 0.5141, 0.643], ["Al", 0.7412, 0.6828, 0.8273], ["Al", 0.3803, 0.8284, 0.7184], ["O", 0.6027, 0.7652, 0.746], ["O", 0.6414, 0.4775, 0.827], ["Ta", 0.2748, 0.006, 0.8337], ["O", 0.7289, 0.1907, 0.9106], ["N", 0.0784, 0.1122, 0.7664], ["O", 0.1454, 0.3323, 0.6416], ["O", 0.9974, 0.9942, 0.644], ["N", 0.4266, 0.1888, 0.848], ["O", 0.3389, 0.3422, 0.8064], ["N", 0.001, 0.4992, 0.9612], ["Al", 0.1702, 0.4891, 0.7366], ["O", 0.9811, 0.5201, 0.8606], ["O", 0.6789, 0.3402, 0.9638], ["Al", 0.2602, 0.7755, 0.7783], ["O", 0.309, 0.9762, 0.9184], ["O", 0.5104, 0.4987, 0.6415], ["O", 0.609, 0.7103, 0.8093], ["O", 0.1212, 0.0367, 0.8259], ["O", 0.1872, 0.6956, 0.9196], ["O", 0.8331, 0.1949, 0.6422], ["Al", 0.1181, 0.5577, 0.8345], ["Al", 0.6682, 0.1873, 0.663], ["N", 0.5859, 0.4996, 0.7698], ["O", 0.29, 0.8444, 0.6877], ["O", 0.4503, 0.973, 0.7437], ["O", 0.862, 0.5466, 0.7847], ["O", 0.8847, 0.8078, 0.7991], ["N", 0.0022, 0.8086, 0.9152], ["O", 0.7632, 0.2976, 0.8026], ["O", 0.6244, 0.483, 0.7008], ["O", 0.2868, 0.6278, 0.8518], ["O", 0.1383, 0.8285, 0.9646], ["Al", 0.8179, 0.3115, 0.946], ["O", 0.585, 0.8918, 0.8548], ["Al", 0.5084, 0.8369, 0.6587], ["Al", 0.8342, 0.79, 0.897], ["Al", 0.3509, 0.002, 0.6617], ["O", 0.2996, 0.4521, 0.7551], ["O", 0.2749, 0.3407, 0.8726], ["Ta", 0.4917, 0.1591, 0.7315], ["Ta", 0.0155, 0.3247, 0.6711], ["Al", 0.9773, 0.997, 0.6821], ["N", 0.5181, 0.0079, 0.6444], ["Al", 0.9861, 0.6553, 0.942], ["N", 0.8327, 0.1604, 0.9624], ["O", 0.7832, 0.0864, 0.7386], ["O", 0.0881, 0.9562, 0.7063], ["O", 0.1161, 0.6286, 0.7991]]}, "definitions": "The barrier for holes is the channel's valence edge less the insulator's, and that for electrons is the insulator's conduction edge less the channel's. By our own rule, the glass's valence edge passes over one filled level for every 20 anions, which in oxides usually puts it 0.2 to 0.7 eV under the highest, and with nitrogen can put it further. Its conduction edge passes over up to as many empty levels that are spread over fewer than ten atoms.", "run_times": ["r²SCAN and HSE06 on the channel's crystal (8 atoms): 8 s on 16 vCPUs (Intel Xeon).", "melt, quench and vibrations of the glass with PET-MAD, 6 runs (117 atoms): 1,070 to 2,501 s each on 4 vCPUs (AMD EPYC, Intel Xeon).", "r²SCAN relaxation of the glass in the DFT code, 6 runs (117 atoms): 149 to 456 s each on 16 vCPUs (Intel Xeon).", "levels of the glass in the DFT code, once with HSE06 and twice with dielectric-dependent PBE0, 6 runs (117 atoms): 219 to 464 s each on 16 vCPUs (Intel Xeon).", "melt and quench of the insulator on the channel with PET-MAD, 10 runs (291 atoms): 753 to 1,647 s each on 16 vCPUs (AMD EPYC, Intel Xeon).", "r²SCAN relaxation of the stack in the DFT code, 10 runs (387 atoms): 202 to 472 s each on 16 vCPUs (Intel Xeon)."]}